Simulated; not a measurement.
{"material": "amorphous SiO₂/largely crystalline HfO₂ with an oxide layer of 50% Nb and 50% Tm", "family": "dipole layers between amorphous silica and largely crystalline hafnia", "design": {"dopant": "Tm", "codopant": "Nb", "share": 50}, "added_cations_1e14_per_cm2": {"Nb": 3.63, "Tm": 3.63}, "method": "Learned potentials made this structure. NEP89 quenched the two films, and PET-MAD relaxed them, and then, with every mass set to 25 u, melted the middle of the stack at 5000 K, held it at 3200 K for 4.5 ps, cooled it to 1400 K in 9 ps and then to 100 K, and relaxed it. r²SCAN in our DFT code at 500 eV (PAW, Γ point, dipole correction) then relaxed it for up to 12 steps, towards 0.12 eV/Å. Atoms tagged 0 stayed where the potentials put them, and those tagged 2 moved as one body. The undoped stacks' and crystalline oxides' values were calculated beforehand in our DFT code, with the same PAW files. A threshold shift is the vacuum step of a blank, which is the same stack with a layer of HfO₂, less this stack's. The learned potential is poor for open 4f shells, so it melted Lu in place of Tm, and only the DFT relaxation tells the two apart. There Tm is trivalent, with its 4f electrons held in the core, so their levels are left out of the gap.", "check_against_measurements": "This method missed its check: for six elements, differences between mean shifts were 0.32 V off, where 0.25 was allowed and predicting no change gives 0.44. That supports a large change's direction, and not its size. The other quantities are unchecked. No measured shift was compared for Nb. No measured shift was compared for Tm.", "limits": "There is no silicon channel, gate metal or fixed charge, and the layer was put at the interface by hand. The potentials have no explicit long-range electrostatics. PET-MAD's energies favour large dipoles more than r²SCAN's do, so it probably exaggerates differences between layers. The slab's free faces can set its gap. The melt's height is fixed by an assumed volume for each oxide, which the added thickness mostly repeats.", "note": "This is one small glass. Its step scatters from glass to glass by 0.6 to 1.2 V, depending on the layer, so only the mean of many is a prediction. A state's shares are as our DFT code divides it among the atoms, and another division would give other shares.", "caution": "Some of these results are doubtful; see the notes after them.", "zero_of_the_shifts": "The blank only adds HfO₂ to HfO₂, which should shift nothing, yet its vacuum step lies 0.26 ± 0.05 V from that of the stack with no layer, for an unknown cause. So the zero of these shifts is unsure by about that much, and those from the blank were mostly more negative than the measured ones. This layer's mean shift is negative from the blank and positive from the stack with no layer, so the calculation doesn't show which way it moves a threshold.", "threshold_shift_of_all_cells_V": {"mean": -0.153, "standard_error": 0.073, "cells": 128, "mean_from_the_stack_with_no_layer": 0.112}, "r2SCAN": {"vacuum_step_hafnia_less_silica_eV": -0.451, "slab_gap_eV": 3.758, "highest_filled_state_shares": {"O": 0.95, "Si": 0.01, "Hf": 0.03, "Nb": 0.0, "Tm": 0.01}, "lowest_empty_state_shares": {"O": 0.32, "Si": 0.01, "Hf": 0.03, "Nb": 0.63, "Tm": 0.01}, "threshold_shift_V": -0.556, "largest_force_left_eV_per_angstrom": 1.046, "dopants": {"Nb": {"effective_coordination_number": 4.49, "oxygen_bond_angstrom": 1.92, "share_of_its_oxygens_on_Si": 0.29, "share_of_its_oxygens_on_Hf": 0.47}, "Tm": {"effective_coordination_number": 5.65, "oxygen_bond_angstrom": 2.26, "share_of_its_oxygens_on_Si": 0.35, "share_of_its_oxygens_on_Hf": 0.61}}, "Si_O_Si_bridges": 41, "oxygens_on_one_Si": 14, "O_O_bonds": 0}, "structure_from_the_learned_potentials": {"cell_angstrom": [10.5, 10.5, 29.0], "elements": "O Si O Si O O O O O O Si O Si O O O O Si O Si O O O Si O O Si O O O O Si Si Si O O Si O Si O O O O O O O Si Si Si O Si O Si Si O Si O O O O Si O Si Si O O O O O O Si O O Hf O O Hf Hf Hf Hf O Hf O O Hf O Hf Hf Hf Hf O Hf O O O Hf O O Hf Hf O O O O O O O O O O O Hf Hf O O O O O Hf O Hf Hf O Hf Hf O O O Hf O O O O O O O Hf O O O O O O O O O Nb O O O Nb Nb Tm O O O Tm O O O O O Tm Tm O O Nb O", "tags": "011100111010010010100100011001100000111000110001110100000111101111111011211212222112122221111221122112222122121211212221211211122221121111121211111111111111111111111111", "positions_angstrom": [[3.092, 1.121, 7.456], [9.436, 9.818, 15.97], [5.372, 6.249, 9.529], [6.3, 7.318, 10.329], [2.183, 6.984, 5.665], [3.866, 6.94, 7.706], [1.458, 2.237, 9.407], [10.328, 6.527, 10.58], [9.735, 9.872, 14.343], [9.058, 6.115, 8.374], [2.606, 9.73, 12.588], [5.565, 9.463, 7.298], [1.804, 0.98, 8.422], [0.255, 4.399, 9.127], [3.583, 2.873, 5.642], [0.832, 9.074, 6.304], [6.572, 1.232, 9.246], [8.568, 6.41, 6.864], [2.604, 10.482, 9.435], [7.041, 9.083, 7.86], [3.903, 4.361, 7.939], [3.01, 10.302, 14.074], [1.005, 6.893, 7.977], [4.42, 4.039, 6.425], [9.868, 6.897, 5.975], [7.699, 6.687, 10.791], [6.108, 3.324, 11.479], [9.535, 0.22, 5.296], [8.294, 2.97, 7.925], [0.095, 3.331, 11.535], [5.505, 7.746, 11.708], [8.001, 0.454, 5.828], [0.483, 0.132, 6.03], [3.167, 1.306, 5.851], [6.786, 10.088, 5.09], [8.024, 4.979, 6.241], [3.469, 4.657, 11.338], [9.289, 8.335, 12.157], [9.082, 6.804, 11.626], [7.524, 7.674, 7.106], [7.779, 2.079, 5.65], [0.487, 0.898, 7.477], [6.661, 8.691, 9.431], [8.928, 5.841, 12.951], [7.997, 10.326, 7.357], [5.934, 3.531, 6.632], [3.774, 6.914, 6.061], [7.818, 2.269, 9.334], [0.125, 2.983, 9.947], [1.012, 9.79, 12.402], [7.532, 3.424, 6.574], [3.902, 5.727, 12.447], [3.947, 5.738, 8.812], [5.308, 9.598, 5.701], [4.627, 8.132, 5.35], [0.841, 7.464, 6.453], [4.285, 0.281, 5.284], [9.357, 1.956, 9.818], [3.052, 8.207, 12.363], [1.224, 1.625, 16.698], [1.097, 3.495, 12.786], [4.343, 5.45, 5.597], [0.015, 5.998, 9.039], [4.299, 7.255, 12.702], [7.306, 3.392, 10.41], [3.704, 0.222, 11.872], [2.556, 3.534, 12.036], [2.895, 5.496, 10.035], [0.934, 4.858, 13.614], [1.712, 0.873, 5.219], [10.38, 8.912, 13.213], [4.754, 3.883, 10.743], [3.986, 3.203, 21.903], [6.879, 8.578, 17.882], [3.412, 4.961, 16.017], [9.187, 8.45, 23.857], [1.488, 8.09, 18.118], [10.484, 3.199, 23.486], [2.572, 8.451, 22.385], [5.236, 3.199, 23.487], [6.707, 10.199, 22.095], [4.224, 3.315, 19.742], [8.672, 3.226, 14.444], [9.236, 6.698, 21.9], [9.245, 10.16, 19.867], [9.186, 1.452, 23.857], [10.483, 6.698, 23.485], [10.485, 10.198, 23.486], [7.821, 1.449, 22.382], [0.066, 6.016, 14.939], [2.803, 8.341, 20.042], [1.577, 4.927, 17.753], [2.786, 1.626, 20.283], [9.236, 10.198, 21.9], [3.938, 8.452, 23.861], [1.601, 1.766, 18.688], [10.484, 8.666, 19.366], [3.937, 4.956, 23.862], [2.571, 4.952, 22.386], [4.176, 6.642, 19.827], [8.113, 3.219, 18.125], [1.128, 4.949, 23.908], [3.937, 1.452, 23.86], [9.187, 4.951, 23.858], [1.458, 6.701, 22.097], [2.55, 10.347, 18.32], [9.237, 3.199, 21.899], [6.38, 8.448, 23.906], [7.996, 1.499, 20.263], [6.709, 3.199, 22.097], [0.357, 4.22, 16.255], [5.235, 10.198, 23.487], [10.3, 2.417, 15.494], [8.092, 8.435, 20.328], [6.379, 1.449, 23.908], [3.884, 1.593, 15.743], [1.458, 3.199, 22.098], [1.458, 10.201, 22.098], [7.822, 4.949, 22.382], [5.412, 5.008, 19.359], [2.57, 1.45, 22.386], [9.257, 6.822, 19.767], [10.447, 1.247, 19.629], [7.821, 8.45, 22.382], [4.221, 10.076, 19.536], [1.243, 6.634, 16.48], [5.201, 1.472, 19.732], [3.986, 10.2, 21.902], [5.234, 6.698, 23.486], [6.707, 6.699, 22.095], [3.987, 6.702, 21.902], [0.53, 6.306, 18.878], [7.973, 10.189, 18.406], [1.129, 8.45, 23.91], [5.899, 0.317, 14.226], [0.511, 3.586, 18.911], [9.241, 3.112, 19.755], [2.944, 4.927, 20.304], [0.399, 9.354, 16.698], [1.129, 1.448, 23.91], [7.914, 6.797, 18.29], [6.379, 4.948, 23.908], [8.454, 4.962, 20.226], [5.521, 3.081, 17.48], [3.103, 8.485, 16.544], [2.964, 3.309, 18.111], [7.704, 4.717, 14.195], [4.528, 7.276, 14.33], [4.731, 3.072, 14.027], [9.174, 0.914, 16.245], [3.957, 6.904, 16.129], [4.521, 3.378, 15.887], [4.616, 0.637, 9.972], [6.257, 4.55, 15.54], [5.592, 1.807, 11.852], [5.441, 10.126, 17.864], [6.93, 4.957, 17.689], [5.587, 7.022, 16.953], [3.096, 6.495, 18.104], [0.553, 7.683, 13.995], [8.187, 8.845, 16.316], [6.589, 4.296, 12.686], [2.416, 10.492, 16.103], [6.752, 1.425, 18.296], [0.931, 2.273, 13.856], [5.376, 8.266, 19.538], [4.571, 1.172, 13.601], [8.628, 5.786, 15.517]]}, "structure_after_r2SCAN": {"cell_angstrom": [10.5, 10.5, 29.0], "elements": "O Si O Si O O O O O O Si O Si O O O O Si O Si O O O Si O O Si O O O O Si Si Si O O Si O Si O O O O O O O Si Si Si O Si O Si Si O Si O O O O Si O Si Si O O O O O O Si O O Hf O O Hf Hf Hf Hf O Hf O O Hf O Hf Hf Hf Hf O Hf O O O Hf O O Hf Hf O O O O O O O O O O O Hf Hf O O O O O Hf O Hf Hf O Hf Hf O O O Hf O O O O O O O Hf O O O O O O O O O Nb O O O Nb Nb Tm O O O Tm O O O O O Tm Tm O O Nb O", "tags": "011100111010010010100100011001100000111000110001110100000111101111111011211212222112122221111221122112222122121211212221211211122221121111121211111111111111111111111111", "positions_angstrom": [[3.092, 1.121, 7.456], [9.612, 10.318, 15.554], [5.433, 6.272, 9.462], [6.334, 7.365, 10.258], [2.183, 6.984, 5.665], [3.866, 6.94, 7.706], [1.447, 2.212, 9.421], [10.419, 6.704, 10.496], [9.884, 10.423, 13.93], [9.058, 6.115, 8.374], [2.784, 10.204, 12.198], [5.565, 9.463, 7.298], [1.804, 0.98, 8.422], [0.28, 4.429, 9.155], [3.583, 2.873, 5.642], [0.832, 9.074, 6.304], [6.583, 1.276, 9.257], [8.568, 6.41, 6.864], [2.537, 10.34, 9.322], [7.041, 9.083, 7.86], [3.903, 4.361, 7.939], [3.109, 10.803, 13.692], [1.005, 6.893, 7.977], [4.42, 4.039, 6.425], [9.868, 6.897, 5.975], [7.823, 6.976, 10.642], [6.3, 3.611, 11.496], [9.535, 0.22, 5.296], [8.294, 2.97, 7.925], [0.203, 3.406, 11.557], [5.541, 7.888, 11.554], [8.001, 0.454, 5.828], [0.483, 0.132, 6.03], [3.167, 1.306, 5.851], [6.786, 10.088, 5.09], [8.024, 4.979, 6.241], [3.519, 4.819, 11.434], [9.474, 8.796, 11.781], [9.209, 7.218, 11.471], [7.524, 7.674, 7.106], [7.779, 2.079, 5.65], [0.487, 0.898, 7.477], [6.542, 8.81, 9.389], [9.063, 6.442, 12.886], [7.997, 10.326, 7.357], [5.934, 3.531, 6.632], [3.774, 6.914, 6.061], [7.813, 2.342, 9.359], [0.148, 3.016, 9.993], [1.184, 10.274, 12.011], [7.532, 3.424, 6.574], [3.81, 6.056, 12.421], [3.947, 5.738, 8.812], [5.308, 9.598, 5.701], [4.627, 8.132, 5.35], [0.841, 7.464, 6.453], [4.285, 0.281, 5.284], [9.338, 2.031, 9.893], [3.145, 8.63, 12.025], [1.281, 2.104, 16.627], [1.126, 3.754, 12.84], [4.343, 5.45, 5.597], [0.025, 6.022, 9.035], [4.262, 7.586, 12.514], [7.296, 3.608, 10.228], [4.0, 0.594, 11.512], [2.649, 3.708, 12.206], [2.926, 5.52, 10.046], [0.947, 5.251, 13.393], [1.712, 0.873, 5.219], [10.549, 9.426, 12.853], [4.836, 4.069, 10.924], [4.666, 3.711, 21.513], [7.205, 9.05, 17.378], [3.817, 5.41, 15.81], [9.866, 8.957, 23.467], [2.158, 8.671, 18.005], [11.163, 3.706, 23.095], [3.252, 8.958, 21.994], [5.915, 3.706, 23.097], [7.387, 10.706, 21.705], [4.918, 3.799, 19.347], [8.788, 3.659, 14.317], [9.915, 7.205, 21.509], [9.793, 10.673, 19.475], [9.866, 1.959, 23.467], [11.163, 7.206, 23.095], [11.164, 10.705, 23.096], [8.5, 1.956, 21.992], [0.42, 6.545, 14.762], [3.37, 8.871, 19.69], [2.164, 5.444, 17.432], [3.512, 2.059, 19.898], [9.915, 10.705, 21.51], [4.617, 8.959, 23.47], [2.157, 2.268, 18.424], [11.081, 9.213, 19.095], [4.617, 5.463, 23.471], [3.251, 5.459, 21.996], [4.868, 7.132, 19.439], [8.981, 3.678, 17.493], [1.807, 5.456, 23.517], [4.617, 1.96, 23.47], [9.867, 5.458, 23.468], [2.138, 7.208, 21.706], [2.983, 10.87, 17.971], [9.917, 3.707, 21.509], [7.06, 8.956, 23.515], [8.599, 2.036, 19.79], [7.388, 3.706, 21.706], [0.775, 4.846, 16.117], [5.914, 10.706, 23.096], [10.266, 3.078, 15.686], [8.732, 8.948, 20.017], [7.059, 1.956, 23.518], [3.935, 2.106, 15.47], [2.138, 3.707, 21.708], [2.138, 10.708, 21.707], [8.501, 5.456, 21.992], [6.049, 5.518, 18.967], [3.25, 1.958, 21.996], [9.797, 7.365, 19.36], [11.067, 1.78, 19.464], [8.5, 8.957, 21.992], [4.79, 10.708, 19.132], [2.009, 7.103, 15.985], [5.904, 1.991, 19.311], [4.666, 10.708, 21.512], [5.914, 7.206, 23.095], [7.387, 7.206, 21.705], [4.666, 7.209, 21.511], [1.033, 6.879, 18.405], [8.456, 10.497, 18.08], [1.809, 8.957, 23.519], [5.895, 0.407, 14.242], [1.179, 4.131, 18.709], [9.872, 3.634, 19.366], [3.615, 5.413, 19.905], [0.551, 9.899, 16.273], [1.809, 1.956, 23.519], [8.376, 7.389, 17.953], [7.059, 5.455, 23.517], [9.036, 5.457, 19.791], [6.134, 3.526, 17.133], [3.447, 9.115, 16.279], [3.579, 3.746, 17.723], [7.924, 5.219, 14.002], [4.616, 7.797, 14.065], [5.311, 3.408, 14.017], [9.162, 1.356, 15.99], [4.173, 7.439, 15.861], [4.841, 3.776, 15.764], [4.739, 0.088, 9.499], [6.541, 5.256, 15.296], [6.122, 2.105, 12.076], [5.929, 10.699, 17.44], [7.602, 5.508, 17.217], [5.875, 7.55, 16.656], [3.586, 7.049, 17.873], [0.696, 8.21, 13.694], [8.376, 9.296, 15.789], [6.878, 4.791, 12.458], [2.399, 11.001, 15.709], [7.454, 1.846, 17.765], [0.904, 2.715, 14.057], [5.908, 8.859, 19.193], [4.853, 1.513, 13.463], [9.022, 6.132, 15.462]]}, "notes_on_the_results": {"known_limit": "Where our DFT code holds a lanthanide's 4f shell in the core, it uses pslibrary's PAW files with an added f projector. That projector was set by agreement with VASP, so a repeat in VASP isn't wholly independent. "}, "run_times": ["melt and quench of 2 cells with the learned potential PET-MAD, 64 runs (168 atoms): 2,195 to 6,364 s each on 4 vCPUs (AMD EPYC, Intel Xeon).", "r²SCAN relaxation in our DFT code, 128 runs (168 atoms): 156 to 834 s each on 16 vCPUs (AMD EPYC, Intel Xeon).", "HSE06 single point in our DFT code, 4 runs (168 atoms): 662 to 961 s each on 16 vCPUs (AMD EPYC)."]}